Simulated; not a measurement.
{"film": "amorphous In–Hf–Zn oxide (In:Hf:Zn = 3:1:2)", "defect": "a proton", "series": "Protons in whole cells of amorphous oxides, from film to film", "method": "Plane-wave PAW DFT in our DFT code, at the one k-point (¼, ¼, ¼) and at the film's own fixed lattice. r²SCAN found the structures, with the middle of a smooth cutoff at 330 eV in the searches and then at 540 eV. HSE06, DD-PBE0 and HISS are single points at those structures, at 510 eV. DD-PBE0 has 1/ε∞ = 0.251 of exact exchange, by the film's calculated ε∞, and HISS is a double range-separated hybrid. An even number of electrons was relaxed without spin, and then tested for a lower magnetic state in r²SCAN, but not in the hybrids. \"HSE06, relaxed\" has each structure converged again in HSE06. The search alone was at the k-point (½, ½, ½). A site is named by the metals about its O in the perfect film. The proton was relaxed from three starts on every O, and from more on the lower ones, with no anneal of the film. The hydride was relaxed in holes throughout the cell, and again about the lowest. A minimum or a hop wasn't kept if its atoms that move over 0.5 Å are 20 or more, and form a chain across the cell, and so join their own images. A glass can relax for good when it's disturbed. So at low or limiting minima the defect was undone and the film relaxed, and any gain of over 0.05 eV was added back there, and at each minimum that is nearer to that film than to the first. That test can miss a gain, so a low site may still owe some of its depth to one. It can also find a gain that a form hadn't taken, which puts that form too high. At −1, H was also searched throughout the cell as a hydroxyl beside two electrons that metals trap, mostly by drawing two metals together as the O between them made way, or by making room for a lone pair on any Sn, Sb or Ge. That search was at (¼, ¼, ¼), and passed over any form whose undoing left the glass itself lower. Each such form has its own correction for images. It had no hops, so how fast it arises is unknown. The table's energies are r²SCAN single points at 540 eV on the search's structures. An O's lowest minimum may also be one that the search for hops came upon, and the low sites were searched hardest. The cell's lowest were relaxed again at 540 eV. A formation energy has the Fermi level at the same method's conduction edge, with the atoms at rest, counts O from ½O₂ and H from ½H₂, and has Kumagai and Oba's correction for a charge's images, as the mean over the cell's converged structures at that charge. The level is the Fermi level at which the lowest forms that were found at the two charges tie, wherever they lie in the cell. It's counted from that edge, so one in the gap is negative. Lengths, charges and harmonic wavenumbers are r²SCAN's. A metal counts as bonded to O and to H within 2.65 and 2.45 Å for In, 2.75 and 2.45 Å for Hf and 2.5 and 2.25 Å for Zn. A bond to O is broken or made if it passes that by 0.15 Å on both sides.", "film's_making": "The film is modelled by 6 cubic and periodic cells of 145 atoms, with no surface and no hydrogen of their own. They're fully oxidised (In at +3, Hf at +4, Zn at +2), so no cation dopes them, and they have no carriers. A learned potential cooled each from a melt, at 30 K/ps from 1,900 to 700 K, at no pressure. Its cations began mixed at random, and cells so small can't show whether they would separate. 1 more of this film's cells was dropped for beginning to crystallise. r²SCAN relaxed the cells to zero pressure, though a cube keeps a shear stress, mostly of 1 to 2 GPa, and aged them: it put a vacancy (neutral, and +2) or a proton at each O, or a hydride beside each metal atom, relaxed, undid that and relaxed again, and kept forms that were over 0.04 eV lower with no O–O or metal–metal bond. A wider search can still find lower ones. A sputtered or ALD film isn't made so, and its structure may differ.", "known_errors": "The following tests are of the same methods in amorphous In–Ga–Zn oxides, and not in this film. In six cells of different compositions, r²SCAN's search for the proton went on with more starts at every O and about 70% more hops, which lowered the lowest site in one, by 0.06 eV. An anneal by a learned potential, of 32 ps at up to 900 K, then led to a deeper site in two, by 0.12 and 0.18 eV (9 and 15% of the long-range barrier), or in all six, by up to 0.5, if changes that span the cell count. None of those cells was of lowered density. Some of a site's depth in a hybrid may be a gain of the film's that r²SCAN lacks. The remaining tests were of defects at single sites in such films. Forms in five compositions were relaxed again in cells eight times as large, in r²SCAN at the lower cutoff and with no new search. Some bare vacancies then gave their electrons to the band, and fell by 0.4 to 1.5 eV (30% of r²SCAN's gap or more), so the small cell can hold forms that a film wouldn't. They were all three neutral ones whose filled level lay within 0.3 eV of the conduction edge, three of 13 from there to 0.7, and seven of nine at +1 within 0.6, but none of 13 deeper forms. With electrons kept at the defect, 39 levels moved by 0.05 eV (root mean square; 4% of that gap), and 81 formation energies by 0.06, but 20 others, in which more than five atoms move over 0.5 Å, by 0.18 (15%). At the same structures, 16 r²SCAN levels differed in VASP by 0.04 eV, and 40 formation energies by 0.07 (root mean squares; 3 and 5% of the gap). From each method's conduction edge, 29 levels lay on average 0.57 eV higher in r²SCAN than in the RPA with G₀W₀'s edge, and 0.40 higher in HSE06 (19 and 14% of G₀W₀'s gap). DD-PBE0's and HISS's differed from the RPA's by 2 and 5% of it (root mean squares), though their gaps are 17% wider. Those tests were made before the hydroxyl was searched at −1. With about twice the starts its energy stayed within 0.05 eV at 17 of 24 sites, fell at six, by up to 0.3 eV (about 25% of r²SCAN's gap), and rose at one, by 0.4. A site then also starts from the whole cell's other minima, which lowered about one in eight, by a median of 0.3 eV and up to 1.2. Others may be missed by as much. In cells eight times as large, 20 forms with two electrons trapped beside one H were relaxed again too. Five of the nine whose filled level lay over r²SCAN's conduction edge or within 0.3 eV of it gave them to the band, but none of 11 deeper ones. With their electrons kept, their levels moved by 0.05 eV (root mean square; 3% of r²SCAN's gap). With the hydroxyl, 13 r²SCAN levels differed in VASP by 0.02 eV (2% of the gap), and 11 lay on average 0.57 eV over the RPA's, HSE06's 0.36 over, DD-PBE0's 0.04 under and HISS's 0.06 over (19, 12, 1 and 2% of G₀W₀'s gap). The correction for images puts its whole charge at the H, which by a model of two point charges lowers its level by about 0.02 eV.", "lab_check": "Nothing that this method gives for defects in this film has been checked against measurements. Against six measured amorphous oxides with Sn or Mg, HSE06's gaps were on average 31% too narrow, and HISS's and DD-PBE0's 12 and 15% off (root mean squares). What follows is of the same method in oxides of In, Ga and Zn alone. We found no measured thermodynamic level or formation energy of this defect in an amorphous film, so those and their trends with composition are unchecked. r²SCAN and HSE06 make H a shallow donor in crystalline ZnO, In₂O₃ and β-Ga₂O₃, as H or muonium is observed to be, while DD-PBE0 and HISS put its (+1/−1) level 0.3 eV under β-Ga₂O₃'s conduction edge. In dense amorphous InGaZnO₄ each method makes the lowest H⁺ stabler than the lowest H⁻ up to the conduction edge, in all eight cells, and in HSE06 no neutral atom was stable at any of 58 sites, as measured carriers and muons imply. A hydroxyl beside two trapped electrons, which was searched after that check, is stabler than the cell's lowest H⁺ at the edge in one of them in DD-PBE0 and HISS, and in none in r²SCAN or HSE06. With no bar set, H⁻'s filled level there (at the 50 or so sites where it stood out from the valence band) was on average 27% shallower in HSE06 than a measured state that grows with H but may be OH's, and 3 to 6% deeper in HISS and DD-PBE0. Five of hydrogen's harmonic wavenumbers in crystalline ZnO and In₂O₃ were 5.3% from measured ones in r²SCAN (root mean square, with the stretches' anharmonicity taken out), which just misses our bar of 5%. HSE06's gap of amorphous InGaZnO₄ is 21% under measured ones, and DD-PBE0's and HISS's are 8 to 9% over.", "cell": {"name": "cell 1", "atoms": "In30 Hf10 Zn20 O85", "side_Å": 12.2, "film's_density_g/cm³": 7.16, "defects_per_cm³": "6e+20"}, "table_in_r²SCAN": {"columns": "the O and its metals; and at its lowest minimum, H's distances to that O and to the next in Å, the furthest move of an atom of the film in Å, and the energy. Energies are in eV, over the table's lowest.", "rows": ["60 InHfZn2 0.972 2.42 0.8 0.85", "62 In2HfZn 1.014 1.59 0.5 0.86", "63 In3Zn 0.980 1.96 0.6 0.71", "64 InZn3 1.009 1.60 0.8 0.12", "65 In3Hf 0.992 1.75 0.6 0.84", "66 InHfZn3 1.031 1.53 0.5 0.88", "67 InHfZn2 1.008 1.65 0.5 0.76", "68 In3Hf 0.976 1.95 0.2 1.00", "69 InHfZn2 1.023 1.59 0.7 0.87", "70 In2HfZn 0.972 2.10 0.6 0.72", "71 In3Hf 0.972 2.08 0.5 1.17", "72 In4 0.998 1.72 0.5 1.44", "73 InZn3 0.974 1.95 1.1 0.22", "74 In2Zn3 0.992 1.74 0.8 0.94", "75 In3Zn 1.015 1.63 0.8 0.45", "76 InHf2 0.988 1.68 0.4 0.63", "77 In3 0.969 2.48 0.2 0.45", "78 In3Zn 1.008 1.57 0.6 0.52", "79 In2Hf 0.982 1.78 0.2 0.90", "80 In4 1.009 1.64 0.9 0.69", "81 HfZn3 0.972 2.21 0.6 0.47", "82 In2Zn2 0.978 2.12 0.9 0.97", "83 Hf2Zn2 0.984 2.02 0.6 0.80", "84 In2Zn 0.972 2.30 0.3 0.84", "85 InHfZn2 1.008 1.56 0.6 0.61", "86 InHfZn 0.966 2.66 0.4 0.55", "87 In4Hf 0.973 2.10 1.0 1.12", "88 InZn3 1.002 1.68 0.5 0.43", "89 In2Zn2 0.965 2.63 0.9 0.47", "90 In2Hf 0.984 1.85 0.8 0.54", "91 Hf2Zn2 0.971 2.19 1.3 0.79", "92 In2HfZn 1.055 1.46 0.8 0.57", "93 In3Zn 0.992 1.79 0.6 1.07", "94 InHf3 1.012 1.60 0.8 0.95", "95 In2Zn 0.975 2.17 1.5 0.22", "96 InHfZn2 0.973 2.18 1.2 1.04", "97 In2Zn2 0.976 2.27 1.4 0.85", "98 In4 0.992 1.82 1.2 0.54", "99 In2Hf 1.078 1.37 0.5 1.05", "100 In2HfZn 1.050 1.46 1.2 0.57", "101 In2Hf 0.981 2.07 0.8 0.84", "102 In3Zn2 0.975 1.99 1.4 0.13", "103 In2HfZn 1.044 1.43 0.8 0.94", "104 In3Zn 0.984 2.02 1.4 0.48", "105 In3Hf 1.011 1.62 0.5 1.26", "106 In2Zn 0.982 1.93 0.2 0.40", "107 In3Zn 1.010 1.57 0.7 0.73", "108 In3Zn 1.014 1.56 1.2 0.92", "109 InZn3 1.009 1.52 0.8 0.79", "110 Hf3 0.973 2.34 0.6 1.21", "111 In2Hf 0.987 1.73 1.1 0.66", "112 In3Zn 0.994 1.69 0.5 0.94", "113 In2Hf2 1.008 1.54 0.4 1.50", "115 In3Zn 1.018 1.52 0.4 1.08", "116 In2Hf 0.973 2.18 0.4 0.34", "117 In3Zn 1.010 1.67 0.5 1.42", "118 Hf2Zn2 0.982 1.89 0.5 1.17", "119 In3Zn 1.015 1.58 0.7 0.45", "120 In3Zn 0.996 1.71 1.1 0.66", "121 In2HfZn 1.011 1.54 1.1 0.65", "122 In2HfZn2 0.970 2.20 1.3 0.51", "123 Hf2Zn 1.039 1.50 0.8 0.28", "124 In2Hf 0.994 1.78 1.1 0.95", "125 InHfZn 0.978 2.35 0.4 1.11", "126 In2Hf 0.981 2.08 1.1 0.70", "127 In3Zn 0.984 1.94 1.5 0.41", "128 InHf2Zn 1.029 1.45 0.8 0.88", "129 In2Zn2 0.976 2.09 0.6 0.76", "130 InHfZn2 1.022 1.59 0.7 0.60", "131 In2HfZn 0.968 2.31 0.7 0.42", "132 In2Hf 0.974 2.05 0.3 0.95", "133 InHfZn2 0.976 1.92 0.8 1.06", "134 In3Hf 0.972 2.32 0.7 0.47", "135 InHfZn 0.985 1.78 0.5 0.18", "136 In2Hf 1.007 1.52 0.3 0.94", "137 In3Hf 1.018 1.60 1.0 1.31", "138 In2HfZn 1.045 1.50 1.1 1.38", "139 In4 1.005 1.67 0.5 1.25", "140 In3Zn 0.980 1.79 1.6 0.00", "141 In2Zn2 0.969 2.34 0.8 0.21", "142 In2Zn2 0.989 1.75 1.1 0.85", "143 In2Zn2 0.993 1.80 1.0 0.74", "144 InHf2 0.978 2.24 0.7 0.79"], "mean_eV": 0.76, "standard_deviation_eV": 0.33, "mean_by_metals_eV": {"InZn3": "0.39 at 4 sites", "In2Zn": "0.49 at 3 sites", "InHfZn": "0.61 at 3 sites", "In2Zn2": "0.69 at 7 sites", "In3Zn": "0.70 at 14 sites", "In2HfZn": "0.76 at 8 sites", "In2Hf": "0.79 at 10 sites", "InHfZn2": "0.83 at 7 sites", "Hf2Zn2": "0.92 at 3 sites", "In4": "0.98 at 4 sites", "In3Hf": "1.01 at 6 sites"}}, "O_on_which_no_minimum_was_kept": {"Hf3Zn": 1, "In3": 1}, "cell's_gap_eV": {"r²SCAN": 1.52, "HSE06": 2.61, "DD-PBE0": 3.32, "HISS": 3.49, "HSE06, relaxed": 2.67}, "lowest_at_charge_+1": [{"site": "O 140 (In3Zn)", "its_metals_in_the_perfect_film_(and_how_many_O_each_has)": "Zn at 1.96 Å (4 O), In at 2.17 Å (5 O), In at 2.36 Å (6 O), In at 2.39 Å (6 O)", "hydrogen_is": "a hydroxyl", "hydrogen": [{"nearest_O_Å": 0.98, "next_O_Å": 1.79, "between_those_O_Å": 2.74, "nearest_O's_metals": "In at 2.18 Å (6 O), In at 2.21 Å (6 O)", "Bader_charge_e": 0.58}], "H's_wavenumbers_cm⁻¹": [3419, 989, 836], "film's_change": {"furthest_move": "O by 1.58 Å", "move_over_0.5_Å": "3 O, 5 Zn and 2 In", "bonds_broken": "3 In–O and 6 Zn–O", "bonds_made": "3 In–O and 7 Zn–O"}, "atoms_within_3.5_Å_xyz": "H 0.00 0.00 0.00; O 0.36 0.37 0.83; O -1.09 -0.28 -1.39; In -0.91 2.13 0.79; In -0.78 -2.34 -0.78; O 2.09 0.41 -1.63; In 2.35 1.26 0.44; In 0.38 0.02 -2.82; O -2.74 1.09 0.54; O 0.94 -2.05 -2.07; O -2.16 -2.26 0.69; Zn -0.69 -0.55 3.20; O 1.32 3.07 0.32; Hf -2.71 0.96 -1.78; O -1.60 2.70 -1.27; O -0.74 1.46 3.02; O 3.38 -0.57 0.34", "formation_energy_eV": {"r²SCAN": -0.89, "HSE06": -0.79, "DD-PBE0": -0.47, "HISS": -0.48, "HSE06, relaxed": -0.75}}, {"site": "O 64 (InZn3)", "its_metals_in_the_perfect_film_(and_how_many_O_each_has)": "Zn at 1.99 Å (4 O), Zn at 2.03 Å (5 O), In at 2.15 Å (6 O), Zn at 2.16 Å (5 O)", "hydrogen_is": "a hydroxyl", "hydrogen": [{"nearest_O_Å": 1.009, "next_O_Å": 1.6, "between_those_O_Å": 2.6, "nearest_O's_metals": "Zn at 2.10 Å (4 O), Zn at 2.17 Å (5 O), In at 2.22 Å (6 O)", "Bader_charge_e": 0.63}], "H's_wavenumbers_cm⁻¹": [2854, 1184, 1100], "film's_change": {"furthest_move": "Zn by 0.82 Å", "move_over_0.5_Å": "2 Zn and 2 O", "bonds_broken": "1 In–O and 3 Zn–O", "bonds_made": "3 Zn–O"}, "atoms_within_3.5_Å_xyz": "H 0.00 0.00 0.00; O -0.71 -0.59 -0.40; O 1.15 0.73 0.83; Zn -1.92 -0.71 1.40; Zn -0.64 -0.14 -2.45; In 0.33 -2.55 -0.54; Zn 2.64 -0.35 0.09; O 1.10 -2.10 1.41; O -0.60 2.68 -0.34; O 2.08 -1.54 -1.24; Hf 1.24 -0.45 2.57; O -0.81 -0.39 3.00; Hf 0.98 2.77 1.19", "formation_energy_eV": {"r²SCAN": -0.78, "HSE06": -0.59, "DD-PBE0": -0.28, "HISS": -0.21, "HSE06, relaxed": -0.57}}, {"site": "O 102 (In3Zn2)", "its_metals_in_the_perfect_film_(and_how_many_O_each_has)": "Zn at 2.14 Å (6 O), In at 2.17 Å (6 O), In at 2.22 Å (6 O), In at 2.27 Å (6 O), Zn at 2.29 Å (5 O)", "hydrogen_is": "a hydroxyl", "hydrogen": [{"nearest_O_Å": 0.974, "next_O_Å": 2.0, "between_those_O_Å": 2.95, "nearest_O's_metals": "Zn at 2.10 Å (4 O), In at 2.25 Å (6 O), Zn at 2.32 Å (6 O), In at 2.46 Å (6 O)", "Bader_charge_e": 0.59}], "H's_wavenumbers_cm⁻¹": [3558, 920, 844], "film's_change": {"furthest_move": "Zn by 1.41 Å", "move_over_0.5_Å": "3 Zn, 1 In and 3 O", "bonds_broken": "4 In–O and 4 Zn–O", "bonds_made": "2 In–O and 5 Zn–O"}, "atoms_within_3.5_Å_xyz": "H 0.00 0.00 0.00; O 0.80 0.33 -0.45; O -1.86 -0.58 0.48; O 0.70 0.44 2.35; In 0.55 -0.63 -2.47; O 0.20 -2.36 -1.19; Zn 2.51 -0.86 -0.18; Zn 1.82 1.61 1.19; Zn -1.33 -2.48 0.02; In -1.27 -0.14 2.55; O -1.49 0.03 -2.46; In -2.61 1.33 -0.02; In 0.87 2.64 -1.26; O -1.32 2.56 -1.32; O -2.03 1.91 1.88; O 0.68 3.23 0.74; O 0.60 1.54 -3.07", "formation_energy_eV": {"r²SCAN": -0.77, "HSE06": -0.69, "DD-PBE0": -0.37, "HISS": -0.39, "HSE06, relaxed": -0.69}}], "lowest_H⁻_at_charge_−1,_from_149_starts": [{"hydrogen_is": "H on metal", "hydrogen": [{"nearest_O_Å": 2.508, "its_metals": "In at 1.79 Å (4 O), In at 1.90 Å (5 O)", "Bader_charge_e": -0.42}], "H's_wavenumbers_cm⁻¹": [1714, 1035, 551], "film's_change": {"furthest_move": "O by 0.65 Å", "move_over_0.5_Å": "1 O", "bonds_broken": "1 In–O"}, "atoms_within_3.5_Å_xyz": "H 0.00 0.00 0.00; In -1.13 1.30 0.46; In 1.90 0.06 -0.01; O 1.00 -2.23 0.58; O -1.25 -1.24 -1.79; O 1.57 2.15 -0.10; O -1.02 0.75 2.56; O 1.83 -0.50 -2.16; O -2.89 0.17 0.14; O -1.71 1.85 -1.68; O 2.25 0.32 2.02; In -0.43 -2.96 -0.88; Zn 0.58 -2.23 2.48; Zn 0.83 0.82 3.22; In 0.03 -0.80 -3.34", "formation_energy_eV": {"r²SCAN": 0.36, "HSE06": 0.13, "DD-PBE0": -0.21, "HISS": -0.44, "HSE06, relaxed": 0.09}}, {"hydrogen_is": "H on metal", "hydrogen": [{"nearest_O_Å": 2.502, "its_metals": "In at 1.79 Å (4 O), In at 1.91 Å (5 O)", "Bader_charge_e": -0.42}], "H's_wavenumbers_cm⁻¹": [1707, 1028, 554], "film's_change": {"furthest_move": "O by 0.64 Å", "move_over_0.5_Å": "1 O and 1 Zn", "bonds_broken": "1 In–O and 1 Zn–O", "bonds_made": "1 Zn–O"}, "atoms_within_3.5_Å_xyz": "H 0.00 0.00 0.00; In -1.14 1.30 0.46; In 1.91 0.08 -0.01; O 1.01 -2.22 0.58; O -1.26 -1.25 -1.79; O 1.55 2.17 -0.11; O 1.81 -0.48 -2.16; O -1.01 0.76 2.57; O -2.90 0.17 0.13; O -1.72 1.84 -1.69; O 2.26 0.35 2.03; In -0.43 -2.96 -0.87; Zn 0.59 -2.22 2.49; In 0.01 -0.79 -3.33; Zn 0.83 0.83 3.24; O -0.84 3.32 0.72", "formation_energy_eV": {"r²SCAN": 0.37, "HSE06": 0.14, "DD-PBE0": -0.19, "HISS": -0.4, "HSE06, relaxed": 0.1}, "notes": ["Converging it again in HSE06 moved an atom by 0.6 Å, to another structure, whose energy is the one given."]}], "level_(+1/−1)_with_H⁻_alone_at_−1,_from_the_conduction_edge_eV": {"r²SCAN": 0.63, "HSE06": 0.46, "DD-PBE0": 0.13, "HISS": 0.02, "HSE06, relaxed": 0.42}, "methods_agree_on_its_sign": true, "lowest_hydroxyls_beside_two_trapped_electrons_at_charge_−1,_from_271_starts": [{"hydrogen_is": "a hydroxyl", "hydrogen": [{"nearest_O_Å": 0.978, "next_O_Å": 2.07, "between_those_O_Å": 3.02, "nearest_O's_metals": "Zn at 2.06 Å (4 O), In at 2.19 Å (6 O), In at 2.57 Å (4 O)", "Bader_charge_e": 0.59}], "trapped_electrons": {"of_the_highest_filled_level": "In with 4 O has 26% (and gains 0.73 e), In with 5 O has 13% (and gains 0.34 e)", "closest_of_those_metals": "In–In at 2.79 Å, against 3.53 in the perfect film"}, "H's_wavenumbers_cm⁻¹": [3498, 899, 838], "film's_change": {"furthest_move": "O by 1.10 Å", "move_over_0.5_Å": "3 O and 2 In", "bonds_broken": "3 In–O and 2 Zn–O", "bonds_made": "3 In–O and 1 Zn–O"}, "atoms_within_3.5_Å_xyz": "H 0.00 0.00 0.00; O 0.39 0.87 -0.21; O -1.09 -1.76 0.02; Zn -2.07 -0.63 -1.20; Zn 2.34 1.14 0.43; O -1.52 0.73 2.07; O 1.44 -1.68 1.49; In -0.25 2.40 1.22; Zn 2.18 -1.84 -0.43; In 0.03 -0.53 2.90; In 0.50 1.27 -2.74; O -3.02 0.94 -0.43; O -1.42 0.40 -2.89; O 0.88 1.47 2.80; O 3.36 0.07 -0.76", "formation_energy_eV": {"r²SCAN": -0.3, "HSE06": -0.66, "DD-PBE0": -0.99, "HISS": -1.16, "HSE06, relaxed": -0.68}}], "that_level_with_the_lower_of_H⁻_and_a_hydroxyl_beside_two_trapped_electrons_eV": {"r²SCAN": 0.3, "HSE06": 0.07, "DD-PBE0": -0.26, "HISS": -0.34, "HSE06, relaxed": 0.03}, "methods_agree_on_that_one's_sign": false, "notes": ["The defect was undone at 55 minima of charge +1, and the film gained under 0.05 eV at each."], "run_times": ["rough r²SCAN relaxations of a search, in our DFT code, 143 runs (145 to 146 atoms): 49 to 2,266 s each on 4 vCPUs (AMD EPYC, Intel Xeon).", "r²SCAN single points at the search's sites, with the search for lower states, in our DFT code, 5 runs (146 atoms): 11 to 134 s each on one H100.", "r²SCAN relaxation and single point, in our DFT code, 11 runs (145 to 146 atoms): 226 to 965 s each on 8 vCPUs (AMD EPYC, AMD EPYC 9755, Intel Xeon).", "single points in HSE06, DD-PBE0, HISS, with the search for lower states, in our DFT code, 32 runs (145 to 146 atoms): 41 to 94 s each on one H100.", "HSE06 relaxation and single point, in our DFT code, 11 runs (145 to 146 atoms): 22 to 34 s each on one H100.", "single points in r²SCAN, HSE06, DD-PBE0, HISS, with the search for lower states, in our DFT code (145 atoms): 115 s on one H100.", "single points in HSE06, with the search for lower states, in our DFT code (145 atoms): 39 s on one H100.", "the whole cell's rough r²SCAN force constants, by finite differences, in our DFT code, 28 runs (146 atoms): 101 to 202 s each on one H100.", "r²SCAN saddle search and single point, in our DFT code, 21 runs (146 atoms): 261 to 1,043 s each on 8 vCPUs (AMD EPYC, AMD EPYC 9755, Intel Xeon).", "HSE06 saddle search and single point, in our DFT code, 21 runs (146 atoms): 27 to 65 s each on one H100.", "the molecule H₂ in each method, in our DFT code (2 atoms): 128 s on 8 vCPUs (AMD EPYC).", "r²SCAN force constants by finite differences, in our DFT code, 10 runs (146 atoms): 193 to 637 s each on 8 vCPUs (AMD EPYC, AMD EPYC 9755, Intel Xeon)."]}